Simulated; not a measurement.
{"molecule": "Hdmamp", "what": "How 1-dimethylamino-2-methyl-2-propanol ionises, takes up an electron and breaks into ions, in the gas", "formula": "C6H15NO", "smiles": "CN(C)CC(C)(C)O", "about": "Each species is calculated as one molecule in vacuum, in its lowest form found. Molecules are chosen to fill series, and some have never been made.", "method": {"program": "PySCF 2.15.1, with density fitting. Our own code converges most of its orbitals, by direct minimisation, moves the atoms, and does some of its sums in a faster order.", "structures": "Relaxed in ωB97X-D3(BJ) and def2-TZVP (def2-SVP on C and H past 12 atoms), with core potentials beyond Kr, and with diffuse s and p functions for an anion. Differences of its forces gave the harmonic vibrations. Hirshfeld's charges and spins rest on spherical, spin-restricted Hartree–Fock atoms in their ground configurations, with fractional fillings.", "search": "A neutral's shapes, conformers and spins were searched with the learned potential OrbMol-v2, and then with DFT. Each ion was relaxed in its likely spins, first in def2-SVP, from the neutral's structure, from forms that the potential proposed and, with up to 8 atoms, from stretched and bent ones. NMe2⁺ also started with a hydrogen moved on to the radical's N, O or S. An ion is given in the lowest form that any start reached, even if its bonds changed. Other isomers weren't searched for, and may lie lower.", "energies": "Differences of single points on those structures, with all electrons and scalar relativity (X2C), in x2c-TZVPPall with diffuse s, p and d functions (on H, x2c-TZVPall with a diffuse s). Each electronic state is the lowest found in ωB97X-D3(BJ), and the other methods start from it. Open shells are unrestricted, and so is a singlet where that was found to lower it. The main method is ωB97M-V, whose VV10 term is added after convergence, and B2GP-PLYP is a double hybrid. Each species has the spin that is lowest in ωB97M-V, unless all three other functionals put another lower. PBE0, and r²SCAN more so, tend to spread a hole or an extra electron too widely, which makes such ions too stable. An anion counts only if it holds its electron, in ωB97M-V and at its own structure, since the energy of one that doesn't depends on the basis.", "CCSD(T)": "On BHandHLYP's determinant of the same state, in x2c-QZVPPall with diffuse s to f functions (on H, x2c-TZVPPall with diffuse s and p). The empty orbitals are cut to the natural ones with fillings over about 10⁻⁴, and MP2 adds the rest. The valence is correlated, with the outer core of groups 1 to 12 and the filled d shell of groups 13 and 14. It isn't extrapolated to a complete basis.", "shared_terms": "Every method's value includes the same spin–orbit shift, from two-component X2C with Boettger's screening, in a split-valence basis, with 30% exact and 70% non-collinear Slater exchange, whose spin part is scaled where a transition metal's spin would otherwise change. In tests that scaling itself lowered a state by up to 0.14 eV (2% of an ionisation energy), and which states had it isn't recorded. The shift can also miss much of a degenerate level's lowering, which matters most in small radicals of heavy metals. Adiabatic values and thresholds are for 0 K, with the same unscaled zero-point energies. Vertical ones have none. An affinity is positive where the anion lies below the neutral.", "neutrals_whose_search_was_refined_in_PBE0-D3(BJ)_in_dft": ["Hdmamp", "NMe2", "OH", "dmamp"]}, "checks_against_measurements": ["On 58 measured vertical ionisation energies of main-group molecules (all closed-shell, and mostly halides, hydrides and organics), ωB97M-V is off by a mean of 0.14 eV (1.3%), which passes the limit of 3% that was set beforehand, as do its trends. Its mean signed error is -0.7%, and its largest is 0.64 eV. Its differences between related molecules are 8% off, and 123 of the 123 that are clearly not zero have the right sign. The other methods' mean errors are PBE0-D3(BJ) 2.6% on 58, r²SCAN-D4 3.9% on 58, B2GP-PLYP-D3(BJ) 1.5% on 58, CCSD(T) 0.8% on 57.", "On 34 measured adiabatic ionisation energies of main-group molecules (mostly small hydrides, halides and alkyls, and none of Ga, In, Sn or Zn), ωB97M-V is off by a mean of 0.16 eV (1.6%), which passes the limit of 3% that was set beforehand, as do its trends. Its mean signed error is -1.5%, and its largest is 0.49 eV. Its differences between related molecules are 6% off, and 62 of the 63 that are clearly not zero have the right sign. The other methods' mean errors are PBE0-D3(BJ) 2.0% on 52, r²SCAN-D4 2.6% on 52, B2GP-PLYP-D3(BJ) 1.4% on 52, CCSD(T) 0.7% on 52. Cases that ωB97M-V was probably fitted to don't count for it.", "On 16 measured thresholds of dissociative ionisation (of halomethanes, three hydrides and three carbonyls), ωB97M-V is off by a mean of 0.25 eV (2.1%), which passes the limit of 3% that was set beforehand, as do its trends. Its mean signed error is -2.1%, and its largest is 0.86 eV. Its differences between related molecules are 8% off, and 20 of the 21 that are clearly not zero have the right sign. The other methods' mean errors are PBE0-D3(BJ) 0.8% on 16, r²SCAN-D4 2.1% on 16, B2GP-PLYP-D3(BJ) 4.0% on 16, CCSD(T) 1.0% on 14.", "Vertical affinities and the other thresholds have no check of their own."], "check_of_the_search": "120 of these molecules, of up to 25 atoms, were drawn at random and calculated again from other starts, with twice the search. Of 63 main-group ones, 59 kept their ionisation energies and adiabatic affinity within 0.05 eV (about 0.5% of an ionisation energy), and in 1 a value changed by over 0.2 eV or only one search found the ion. Of 57 with a transition metal, 54 kept their ionisation energies and adiabatic affinity within 0.05 eV (about 0.5% of an ionisation energy), and in none a value changed by over 0.2 eV or only one search found the ion.", "check_in_a_second_code": "Psi4 1.11 repeated ωB97M-V's single points for 56 small molecules drawn at random, from its own first guess and with no search for the electronic state. Of 99 adiabatic ionisation energies and affinities, 88 agree within 0.02 eV (about 0.2% of an ionisation energy, or 1% of an affinity), and 9 differ by over 0.1 eV. In 8 of those Psi4's total energies are the higher, as they would be if it stopped in a higher state. The median difference is 0.3 meV. ", "ionisation": {"vertical_ionisation_energy": {"eV": {"ωB97M-V": 8.52, "PBE0-D3(BJ)": 8.3, "r²SCAN-D4": 8.11, "B2GP-PLYP-D3(BJ)": 8.51, "CCSD(T)": 8.6}, "agreement": "They agree on its sign, and span 0.49 eV (6% of ωB97M-V's).", "of_which_eV": {"spin–orbit": 0.0}}, "adiabatic_ionisation_energy": {"eV": {"ωB97M-V": 7.44, "PBE0-D3(BJ)": 7.26, "r²SCAN-D4": 7.16, "B2GP-PLYP-D3(BJ)": 7.41, "CCSD(T)": 7.53}, "agreement": "They agree on its sign, and span 0.37 eV (5% of ωB97M-V's).", "of_which_eV": {"zero-point": -0.04, "spin–orbit": 0.0}}, "the_ion's_relaxation_from_the_neutral's_structure_in_ωB97M-V_eV": -1.04, "the_orbital_that_is_emptied_in_ωB97M-V": {"percent_on": {"N 2p": 63, "H 1s": 19, "C 2p": 9}, "rms_radius_Å": 1.6, "without_that_electron_it_is_a": "doublet"}}, "attachment": {"notes": ["At the neutral's structure, Hdmamp⁻ isn't bound in these calculations, so no vertical affinity is given.", "No form of Hdmamp⁻ was found that holds its electron and lies less than 1 eV above Hdmamp, in ωB97X-D3(BJ) and without zero-point energy."]}, "breaking": {"a_threshold_is": "The least energy that an electron has to bring, for two parts at rest in their lowest forms. An ion can appear later than that, since no barrier or rate of breaking is calculated, and attachment happens only at the molecule's resonances, which aren't calculated either. A negative threshold means that the step gives out energy. To break a bond into neutrals or an ion pair, an electron usually has to excite the molecule first, which can take several eV more than the energy given. Only the breaks that are listed were calculated, and another, such as one within a ligand or the loss of H2 or HX, may need less.", "breaks": [{"parts": [{"species": "CH2NMe2", "name": "dimethylaminomethyl radical", "spins": {"CH2NMe2": "doublet", "CH2NMe2⁺": "singlet", "CH2NMe2⁻": "singlet"}, "in_ωB97M-V_eV": {"adiabatic ionisation energy": 5.52, "adiabatic electron affinity": -0.33}}, {"species": "(CH3)2COH", "spins": {"(CH3)2COH": "doublet", "(CH3)2COH⁺": "singlet", "(CH3)2COH⁻": "singlet"}, "in_ωB97M-V_eV": {"adiabatic ionisation energy": 6.04, "adiabatic electron affinity": -0.1}}], "thresholds": [{"bond dissociation energy at 0 K": "Hdmamp → CH2NMe2 + (CH3)2COH", "eV": {"ωB97M-V": 3.22, "PBE0-D3(BJ)": 3.0, "r²SCAN-D4": 2.83, "B2GP-PLYP-D3(BJ)": 3.12, "CCSD(T)": 3.34}, "agreement": "They agree on its sign, and span 0.51 eV (16% of ωB97M-V's).", "of_which_eV": {"zero-point": -0.25, "spin–orbit": 0.0}}, {"dissociative ionisation": "e⁻ + Hdmamp → CH2NMe2⁺ + (CH3)2COH + 2 e⁻", "eV": {"ωB97M-V": 8.74, "PBE0-D3(BJ)": 8.62, "r²SCAN-D4": 8.5, "B2GP-PLYP-D3(BJ)": 8.6, "CCSD(T)": 8.79}, "agreement": "They agree on its sign, and span 0.29 eV (3% of ωB97M-V's).", "of_which_eV": {"zero-point": -0.13, "spin–orbit": 0.0}, "dissociation_energy_of_Hdmamp⁺_into_these_in_ωB97M-V_eV": 1.3}, {"dissociative ionisation": "e⁻ + Hdmamp → CH2NMe2 + (CH3)2COH⁺ + 2 e⁻", "eV": {"ωB97M-V": 9.27, "PBE0-D3(BJ)": 9.17, "r²SCAN-D4": 9.05, "B2GP-PLYP-D3(BJ)": 9.24, "CCSD(T)": 9.51}, "agreement": "They agree on its sign, and span 0.46 eV (5% of ωB97M-V's).", "of_which_eV": {"zero-point": -0.19, "spin–orbit": 0.0}, "dissociation_energy_of_Hdmamp⁺_into_these_in_ωB97M-V_eV": 1.83}, {"dissociative attachment": "e⁻ + Hdmamp → CH2NMe2⁻ + (CH3)2COH", "eV": {"ωB97M-V": 3.55, "PBE0-D3(BJ)": 3.45, "r²SCAN-D4": 3.24, "B2GP-PLYP-D3(BJ)": 3.5, "CCSD(T)": 3.55}, "agreement": "They agree on its sign, and span 0.31 eV (9% of ωB97M-V's).", "of_which_eV": {"zero-point": -0.32, "spin–orbit": 0.0}}, {"dissociative attachment": "e⁻ + Hdmamp → CH2NMe2 + (CH3)2COH⁻", "eV": {"ωB97M-V": 3.32, "PBE0-D3(BJ)": 3.22, "r²SCAN-D4": 3.01, "B2GP-PLYP-D3(BJ)": 3.23, "CCSD(T)": 3.33}, "agreement": "They agree on its sign, and span 0.32 eV (10% of ωB97M-V's).", "of_which_eV": {"zero-point": -0.34, "spin–orbit": 0.0}}, {"ion pair": "e⁻ + Hdmamp → CH2NMe2⁺ + (CH3)2COH⁻ + e⁻", "eV": {"ωB97M-V": 8.84, "PBE0-D3(BJ)": 8.84, "r²SCAN-D4": 8.68, "B2GP-PLYP-D3(BJ)": 8.71, "CCSD(T)": 8.78}, "agreement": "They agree on its sign, and span 0.16 eV (2% of ωB97M-V's).", "of_which_eV": {"zero-point": -0.23, "spin–orbit": 0.0}}]}, {"parts": [{"species": "CH3C(CH2)(CH3)OH", "spins": {"CH3C(CH2)(CH3)OH": "doublet", "CH3C(CH2)(CH3)OH⁺": "singlet", "CH3C(CH2)(CH3)OH⁻": "singlet"}, "in_ωB97M-V_eV": {"adiabatic ionisation energy, to CH3C(CH2)(CH3)OH⁺ (rearranged)": 5.74, "adiabatic electron affinity": 0.65}, "notes": ["CH3C(CH2)(CH3)OH⁺ has 1 stretched or broken C–C bond (2.55 Å) and 1 new C–C contact at a bonding distance (1.53 Å).", "In the search's def2-SVP, the lowest form with the neutral's bonds is a triplet 4.2 eV higher, which may not be a minimum."]}, {"species": "NMe2", "name": "dimethylaminyl radical", "spins": {"NMe2": "doublet", "NMe2⁺": "singlet", "NMe2⁻": "singlet"}, "in_ωB97M-V_eV": {"adiabatic ionisation energy, to NMe2⁺ (rearranged)": 5.76, "adiabatic electron affinity": 0.47}, "notes": ["NMe2⁺ has 1 stretched or broken C–H bond (1.97 Å) and 1 new N–H contact at a bonding distance (1.02 Å).", "In the search's def2-SVP, the lowest form with the neutral's bonds is a triplet 3.2 eV higher, which may not be a minimum."]}], "thresholds": [{"bond dissociation energy at 0 K": "Hdmamp → CH3C(CH2)(CH3)OH + NMe2", "eV": {"ωB97M-V": 3.37, "PBE0-D3(BJ)": 3.2, "r²SCAN-D4": 2.95, "B2GP-PLYP-D3(BJ)": 3.29, "CCSD(T)": 3.41}, "agreement": "They agree on its sign, and span 0.46 eV (14% of ωB97M-V's).", "of_which_eV": {"zero-point": -0.33, "spin–orbit": 0.0}}, {"dissociative ionisation": "e⁻ + Hdmamp → CH3C(CH2)(CH3)OH⁺ (rearranged) + NMe2 + 2 e⁻", "eV": {"ωB97M-V": 9.12, "PBE0-D3(BJ)": 9.0, "r²SCAN-D4": 8.84, "B2GP-PLYP-D3(BJ)": 9.12, "CCSD(T)": 9.35}, "agreement": "They agree on its sign, and span 0.51 eV (6% of ωB97M-V's).", "of_which_eV": {"zero-point": -0.21, "spin–orbit": 0.0}, "dissociation_energy_of_Hdmamp⁺_into_these_in_ωB97M-V_eV": 1.68}, {"dissociative ionisation": "e⁻ + Hdmamp → CH3C(CH2)(CH3)OH + NMe2⁺ (rearranged) + 2 e⁻", "eV": {"ωB97M-V": 9.13, "PBE0-D3(BJ)": 9.09, "r²SCAN-D4": 8.94, "B2GP-PLYP-D3(BJ)": 9.02, "CCSD(T)": 9.15}, "agreement": "They agree on its sign, and span 0.21 eV (2% of ωB97M-V's).", "of_which_eV": {"zero-point": -0.18, "spin–orbit": 0.0}, "dissociation_energy_of_Hdmamp⁺_into_these_in_ωB97M-V_eV": 1.69}, {"dissociative attachment": "e⁻ + Hdmamp → CH3C(CH2)(CH3)OH⁻ + NMe2", "eV": {"ωB97M-V": 2.72, "PBE0-D3(BJ)": 2.71, "r²SCAN-D4": 2.49, "B2GP-PLYP-D3(BJ)": 2.73, "CCSD(T)": 2.75}, "agreement": "They agree on its sign, and span 0.26 eV (10% of ωB97M-V's).", "of_which_eV": {"zero-point": -0.36, "spin–orbit": 0.0}}, {"dissociative attachment": "e⁻ + Hdmamp → CH3C(CH2)(CH3)OH + NMe2⁻", "eV": {"ωB97M-V": 2.91, "PBE0-D3(BJ)": 2.8, "r²SCAN-D4": 2.55, "B2GP-PLYP-D3(BJ)": 2.83, "CCSD(T)": 2.9}, "agreement": "They agree on its sign, and span 0.36 eV (12% of ωB97M-V's).", "of_which_eV": {"zero-point": -0.41, "spin–orbit": 0.0}}, {"ion pair": "e⁻ + Hdmamp → CH3C(CH2)(CH3)OH⁻ + NMe2⁺ (rearranged) + e⁻", "eV": {"ωB97M-V": 8.48, "PBE0-D3(BJ)": 8.6, "r²SCAN-D4": 8.48, "B2GP-PLYP-D3(BJ)": 8.46, "CCSD(T)": 8.49}, "agreement": "They agree on its sign, and span 0.14 eV (2% of ωB97M-V's).", "of_which_eV": {"zero-point": -0.21, "spin–orbit": 0.0}}]}, {"parts": [{"species": "(CH3)2NCH2C(CH3)2", "spins": {"(CH3)2NCH2C(CH3)2": "doublet", "(CH3)2NCH2C(CH3)2⁺": "singlet", "(CH3)2NCH2C(CH3)2⁻": "singlet"}, "in_ωB97M-V_eV": {"adiabatic ionisation energy, to (CH3)2NCH2C(CH3)2⁺ (rearranged)": 5.41, "adiabatic electron affinity": 0.11}, "notes": ["(CH3)2NCH2C(CH3)2⁺ has 1 new C–N contact at a bonding distance (1.53 Å).", "In the search's def2-SVP, the lowest form with the neutral's bonds is a singlet 1.4 eV higher, which may not be a minimum."]}, {"species": "OH", "name": "hydroxyl radical", "spins": {"OH": "doublet", "OH⁺": "triplet", "OH⁻": "singlet"}, "in_ωB97M-V_eV": {"adiabatic ionisation energy": 12.98, "adiabatic electron affinity": 1.7}}], "thresholds": [{"bond dissociation energy at 0 K": "Hdmamp → (CH3)2NCH2C(CH3)2 + OH", "eV": {"ωB97M-V": 4.03, "PBE0-D3(BJ)": 3.82, "r²SCAN-D4": 3.71, "B2GP-PLYP-D3(BJ)": 3.93, "CCSD(T)": 4.07}, "agreement": "They agree on its sign, and span 0.36 eV (9% of ωB97M-V's).", "of_which_eV": {"zero-point": -0.3, "spin–orbit": 0.0}}, {"dissociative ionisation": "e⁻ + Hdmamp → (CH3)2NCH2C(CH3)2⁺ (rearranged) + OH + 2 e⁻", "eV": {"ωB97M-V": 9.45, "PBE0-D3(BJ)": 9.33, "r²SCAN-D4": 9.37, "B2GP-PLYP-D3(BJ)": 9.37, "CCSD(T)": 9.49}, "agreement": "They agree on its sign, and span 0.16 eV (2% of ωB97M-V's).", "of_which_eV": {"zero-point": -0.14, "spin–orbit": 0.0}, "dissociation_energy_of_Hdmamp⁺_into_these_in_ωB97M-V_eV": 2.01}, {"dissociative ionisation": "e⁻ + Hdmamp → (CH3)2NCH2C(CH3)2 + OH⁺ + 2 e⁻", "eV": {"ωB97M-V": 17.01, "PBE0-D3(BJ)": 16.78, "r²SCAN-D4": 16.7, "B2GP-PLYP-D3(BJ)": 16.86, "CCSD(T)": 16.99}, "agreement": "They agree on its sign, and span 0.31 eV (2% of ωB97M-V's).", "of_which_eV": {"zero-point": -0.34, "spin–orbit": 0.0}, "dissociation_energy_of_Hdmamp⁺_into_these_in_ωB97M-V_eV": 9.57}, {"dissociative attachment": "e⁻ + Hdmamp → (CH3)2NCH2C(CH3)2⁻ + OH", "eV": {"ωB97M-V": 3.93, "PBE0-D3(BJ)": 3.82, "r²SCAN-D4": 3.68, "B2GP-PLYP-D3(BJ)": 3.84, "CCSD(T)": 3.87}, "agreement": "They agree on its sign, and span 0.25 eV (6% of ωB97M-V's).", "of_which_eV": {"zero-point": -0.39, "spin–orbit": 0.0}}, {"dissociative attachment": "e⁻ + Hdmamp → (CH3)2NCH2C(CH3)2 + OH⁻", "eV": {"ωB97M-V": 2.33, "PBE0-D3(BJ)": 2.24, "r²SCAN-D4": 2.09, "B2GP-PLYP-D3(BJ)": 2.19, "CCSD(T)": 2.29}, "agreement": "They agree on its sign, and span 0.24 eV (10% of ωB97M-V's).", "of_which_eV": {"zero-point": -0.3, "spin–orbit": 0.0}}, {"ion pair": "e⁻ + Hdmamp → (CH3)2NCH2C(CH3)2⁺ (rearranged) + OH⁻ + e⁻", "eV": {"ωB97M-V": 7.74, "PBE0-D3(BJ)": 7.76, "r²SCAN-D4": 7.75, "B2GP-PLYP-D3(BJ)": 7.63, "CCSD(T)": 7.71}, "agreement": "They agree on its sign, and span 0.13 eV (2% of ωB97M-V's).", "of_which_eV": {"zero-point": -0.14, "spin–orbit": 0.0}}]}, {"parts": [{"species": "dmamp", "name": "1-dimethylamino-2-methyl-2-propoxyl radical", "spins": {"dmamp": "doublet", "dmamp⁺": "singlet", "dmamp⁻": "singlet"}, "in_ωB97M-V_eV": {"adiabatic ionisation energy, to dmamp⁺ (rearranged)": 4.65, "adiabatic electron affinity": 1.93}, "notes": ["dmamp⁺ has 1 stretched or broken C–H bond (3.66 Å) and 1 new O–H contact at a bonding distance (0.97 Å).", "In the search's def2-SVP, the lowest form with the neutral's bonds is a triplet 2.9 eV higher, which may not be a minimum."]}, {"species": "H", "name": "hydrogen atom", "spins": {"H": "doublet", "H⁺": "singlet", "H⁻": "singlet"}, "in_ωB97M-V_eV": {"adiabatic ionisation energy": 13.45, "adiabatic electron affinity": 0.76}}], "thresholds": [{"bond dissociation energy at 0 K": "Hdmamp → dmamp + H", "eV": {"ωB97M-V": 4.46, "PBE0-D3(BJ)": 4.21, "r²SCAN-D4": 4.05, "B2GP-PLYP-D3(BJ)": 4.48, "CCSD(T)": 4.55}, "agreement": "They agree on its sign, and span 0.50 eV (11% of ωB97M-V's).", "of_which_eV": {"zero-point": -0.39, "spin–orbit": 0.0}}, {"dissociative ionisation": "e⁻ + Hdmamp → dmamp⁺ (rearranged) + H + 2 e⁻", "eV": {"ωB97M-V": 9.1, "PBE0-D3(BJ)": 9.06, "r²SCAN-D4": 9.08, "B2GP-PLYP-D3(BJ)": 9.0, "CCSD(T)": 9.11}, "agreement": "They agree on its sign, and span 0.11 eV (1% of ωB97M-V's).", "of_which_eV": {"zero-point": -0.27, "spin–orbit": 0.0}, "dissociation_energy_of_Hdmamp⁺_into_these_in_ωB97M-V_eV": 1.67}, {"dissociative ionisation": "e⁻ + Hdmamp → dmamp + H⁺ + 2 e⁻", "eV": {"ωB97M-V": 17.91, "PBE0-D3(BJ)": 17.85, "r²SCAN-D4": 17.66, "B2GP-PLYP-D3(BJ)": 18.05, "CCSD(T)": 18.16}, "agreement": "They agree on its sign, and span 0.50 eV (3% of ωB97M-V's).", "of_which_eV": {"zero-point": -0.39, "spin–orbit": 0.0}, "dissociation_energy_of_Hdmamp⁺_into_these_in_ωB97M-V_eV": 10.47}, {"dissociative attachment": "e⁻ + Hdmamp → dmamp⁻ + H", "eV": {"ωB97M-V": 2.52, "PBE0-D3(BJ)": 2.48, "r²SCAN-D4": 2.37, "B2GP-PLYP-D3(BJ)": 2.45, "CCSD(T)": 2.49}, "agreement": "They agree on its sign, and span 0.15 eV (6% of ωB97M-V's).", "of_which_eV": {"zero-point": -0.44, "spin–orbit": 0.0}}, {"dissociative attachment": "e⁻ + Hdmamp → dmamp + H⁻", "eV": {"ωB97M-V": 3.7, "PBE0-D3(BJ)": 3.63, "r²SCAN-D4": 3.37, "B2GP-PLYP-D3(BJ)": 3.97, "CCSD(T)": 3.83}, "agreement": "They agree on its sign, and span 0.60 eV (16% of ωB97M-V's).", "of_which_eV": {"zero-point": -0.39, "spin–orbit": 0.0}}, {"ion pair": "e⁻ + Hdmamp → dmamp⁺ (rearranged) + H⁻ + e⁻", "eV": {"ωB97M-V": 8.34, "PBE0-D3(BJ)": 8.48, "r²SCAN-D4": 8.4, "B2GP-PLYP-D3(BJ)": 8.49, "CCSD(T)": 8.39}, "agreement": "They agree on its sign, and span 0.15 eV (2% of ωB97M-V's).", "of_which_eV": {"zero-point": -0.27, "spin–orbit": 0.0}}]}, {"parts": [{"species": "(CH3)2NCHC(CH3)2OH", "spins": {"(CH3)2NCHC(CH3)2OH": "doublet", "(CH3)2NCHC(CH3)2OH⁺": "singlet", "(CH3)2NCHC(CH3)2OH⁻": "singlet"}, "in_ωB97M-V_eV": {"adiabatic ionisation energy": 5.15, "adiabatic electron affinity": 0.21}}, {"species": "H", "name": "hydrogen atom", "spins": {"H": "doublet", "H⁺": "singlet", "H⁻": "singlet"}, "in_ωB97M-V_eV": {"adiabatic ionisation energy": 13.45, "adiabatic electron affinity": 0.76}}], "thresholds": [{"bond dissociation energy at 0 K": "Hdmamp → (CH3)2NCHC(CH3)2OH + H", "eV": {"ωB97M-V": 3.89, "PBE0-D3(BJ)": 3.73, "r²SCAN-D4": 3.68, "B2GP-PLYP-D3(BJ)": 3.82, "CCSD(T)": 3.94}, "agreement": "They agree on its sign, and span 0.26 eV (7% of ωB97M-V's).", "of_which_eV": {"zero-point": -0.38, "spin–orbit": 0.0}}, {"dissociative ionisation": "e⁻ + Hdmamp → (CH3)2NCHC(CH3)2OH⁺ + H + 2 e⁻", "eV": {"ωB97M-V": 9.04, "PBE0-D3(BJ)": 8.96, "r²SCAN-D4": 8.98, "B2GP-PLYP-D3(BJ)": 8.93, "CCSD(T)": 9.07}, "agreement": "They agree on its sign, and span 0.14 eV (2% of ωB97M-V's).", "of_which_eV": {"zero-point": -0.3, "spin–orbit": 0.0}, "dissociation_energy_of_Hdmamp⁺_into_these_in_ωB97M-V_eV": 1.61}, {"dissociative ionisation": "e⁻ + Hdmamp → (CH3)2NCHC(CH3)2OH + H⁺ + 2 e⁻", "eV": {"ωB97M-V": 17.34, "PBE0-D3(BJ)": 17.37, "r²SCAN-D4": 17.29, "B2GP-PLYP-D3(BJ)": 17.4, "CCSD(T)": 17.54}, "agreement": "They agree on its sign, and span 0.25 eV (1% of ωB97M-V's).", "of_which_eV": {"zero-point": -0.38, "spin–orbit": 0.0}, "dissociation_energy_of_Hdmamp⁺_into_these_in_ωB97M-V_eV": 9.9}, {"dissociative attachment": "e⁻ + Hdmamp → (CH3)2NCHC(CH3)2OH⁻ + H", "eV": {"ωB97M-V": 3.68, "PBE0-D3(BJ)": 3.7, "r²SCAN-D4": 3.6, "B2GP-PLYP-D3(BJ)": 3.67, "CCSD(T)": 3.65}, "agreement": "They agree on its sign, and span 0.10 eV (3% of ωB97M-V's).", "of_which_eV": {"zero-point": -0.45, "spin–orbit": 0.0}}, {"dissociative attachment": "e⁻ + Hdmamp → (CH3)2NCHC(CH3)2OH + H⁻", "eV": {"ωB97M-V": 3.13, "PBE0-D3(BJ)": 3.14, "r²SCAN-D4": 3.0, "B2GP-PLYP-D3(BJ)": 3.31, "CCSD(T)": 3.22}, "agreement": "They agree on its sign, and span 0.31 eV (10% of ωB97M-V's).", "of_which_eV": {"zero-point": -0.38, "spin–orbit": 0.0}}, {"ion pair": "e⁻ + Hdmamp → (CH3)2NCHC(CH3)2OH⁺ + H⁻ + e⁻", "eV": {"ωB97M-V": 8.28, "PBE0-D3(BJ)": 8.37, "r²SCAN-D4": 8.3, "B2GP-PLYP-D3(BJ)": 8.42, "CCSD(T)": 8.35}, "agreement": "They agree on its sign, and span 0.14 eV (2% of ωB97M-V's).", "of_which_eV": {"zero-point": -0.3, "spin–orbit": 0.0}}]}], "notes": ["In ωB97M-V the lowest dissociative ionisation here is e⁻ + Hdmamp → CH2NMe2⁺ + (CH3)2COH + 2 e⁻, at 8.74 eV. It's the lowest in the other methods too.", "In ωB97M-V the lowest dissociative attachment here is e⁻ + Hdmamp → (CH3)2NCH2C(CH3)2 + OH⁻, at 2.33 eV. It's the lowest in the other methods too."]}, "structures": [{"species": "Hdmamp", "spin": "singlet", "in_ωB97X-D3(BJ)": {"parts": [{"part": "CH3", "count": 2, "distances_Å": {"C–H": [1.099, 1.101, 1.111]}, "Hirshfeld_charge_e": 0.06}, {"part": "N", "count": 1, "distances_Å": {"C–N": [1.456, 1.457, 1.466]}, "Hirshfeld_charge_e": -0.15}, {"part": "CH2", "count": 1, "distances_Å": {"C–H": [1.101, 1.106]}, "Hirshfeld_charge_e": 0.06}, {"part": "C", "count": 1, "distances_Å": {"C–C": 1.541}, "Hirshfeld_charge_e": 0.05}, {"part": "CH3", "count": 2, "distances_Å": {"C–C": 1.532, "C–H": [1.1, 1.101, 1.103]}, "Hirshfeld_charge_e": 0.0}, {"part": "OH", "count": 1, "distances_Å": {"C–O": 1.429, "O–H": 0.97}, "Hirshfeld_charge_e": -0.11}], "zero_point_energy_eV": 5.756, "atoms_Å": "C 0.000 0.000 0.000; N -0.358 1.305 0.536; C 0.824 2.135 0.724; C -1.414 1.975 -0.230; C -2.759 1.954 0.523; C -3.337 0.539 0.626; C -3.750 2.896 -0.152; O -2.528 2.466 1.836; H -0.894 -0.628 -0.112; H 0.689 -0.512 0.690; H 0.496 0.073 -0.992; H 0.543 3.086 1.201; H 1.346 2.362 -0.230; H 1.536 1.620 1.387; H -1.138 3.031 -0.375; H -1.527 1.530 -1.237; H -3.512 0.099 -0.370; H -2.654 -0.119 1.185; H -4.294 0.569 1.169; H -4.696 2.915 0.410; H -3.347 3.920 -0.181; H -3.963 2.569 -1.182; H -1.748 1.982 2.150"}}, {"species": "Hdmamp⁺", "spin": "doublet", "⟨S²⟩_in_ωB97M-V": 0.75, "starts_relaxed": {"by the learned potential": 60, "by DFT": 2}, "in_ωB97X-D3(BJ)": {"parts": [{"part": "CH3", "count": 2, "distances_Å": {"C–H": [1.095, 1.103, 1.105]}, "Hirshfeld_charge_e": 0.27, "Hirshfeld_spin": 0.12}, {"part": "N", "count": 1, "distances_Å": {"C–N": [1.444, 1.444, 1.444]}, "Hirshfeld_charge_e": 0.1, "Hirshfeld_spin": 0.63}, {"part": "CH2", "count": 1, "distances_Å": {"C–H": [1.099, 1.099]}, "Hirshfeld_charge_e": 0.18, "Hirshfeld_spin": 0.06}, {"part": "C", "count": 1, "distances_Å": {"C–C": 1.562}, "Hirshfeld_charge_e": 0.07, "Hirshfeld_spin": 0.06}, {"part": "CH3", "count": 1, "distances_Å": {"C–C": 1.529, "C–H": [1.1, 1.101, 1.101]}, "Hirshfeld_charge_e": 0.06, "Hirshfeld_spin": 0.01}, {"part": "CH3", "count": 1, "distances_Å": {"C–C": 1.529, "C–H": [1.1, 1.101, 1.101]}, "Hirshfeld_charge_e": 0.08, "Hirshfeld_spin": 0.01}, {"part": "OH", "count": 1, "distances_Å": {"C–O": 1.425, "O–H": 0.966}, "Hirshfeld_charge_e": -0.02, "Hirshfeld_spin": 0.01}], "zero_point_energy_eV": 5.714, "atoms_Å": "C 0.000 0.000 0.000; N -0.226 1.405 0.245; C 0.737 2.151 1.022; C -1.394 2.082 -0.268; C -2.596 2.052 0.729; C -3.094 0.631 0.996; C -3.699 2.927 0.131; O -2.067 2.629 1.919; H -0.826 -0.432 -0.575; H 0.115 -0.521 0.965; H 0.949 -0.109 -0.554; H 0.194 2.645 1.846; H 1.173 2.937 0.381; H 1.523 1.487 1.398; H -1.125 3.133 -0.440; H -1.691 1.604 -1.212; H -3.409 0.129 0.068; H -2.330 0.022 1.502; H -3.970 0.672 1.661; H -4.554 2.962 0.824; H -3.342 3.955 -0.030; H -4.063 2.519 -0.823; H -2.789 2.828 2.528"}}], "run_times": ["ωB97X-D3(BJ) relaxations of a neutral species, with its vibrations, and its single points in four functionals and with spin–orbit coupling, and its ions at that structure, its Hartree–Fock orbitals and its dipole in small fields, in PySCF, 4 runs (21 to 23 atoms): 695 to 1,934 s each on 8 vCPUs (AMD EPYC).", "CCSD(T) in a quadruple-zeta basis, in PySCF, 14 runs (22 to 23 atoms): 691 to 11,282 s each on 32 vCPUs (AMD EPYC, Intel Xeon).", "search over the ions' shapes, conformers and spins, with the learned potential OrbMol-v2, 8 runs (9 to 23 atoms): 72 to 493 s each on 4 vCPUs (AMD EPYC).", "ωB97X-D3(BJ) relaxations of a cation, with its vibrations, and its single points in four functionals and with spin–orbit coupling, in PySCF, 4 runs (21 to 23 atoms): 623 to 1,134 s each on 8 vCPUs (AMD EPYC, Intel Xeon).", "ωB97X-D3(BJ) relaxations of an anion, in PySCF (23 atoms): 129 s on 8 vCPUs (AMD EPYC).", "search over shapes, conformers and spins, with the learned potential OrbMol-v2, 5 runs (11 to 22 atoms): 18 to 79 s each on 4 vCPUs (AMD EPYC).", "ωB97X-D3(BJ) relaxations of a neutral species, with its vibrations, and its single points in four functionals and with spin–orbit coupling, and its ions at that structure, its Hartree–Fock orbitals and its dipole in small fields, in PySCF, 6 runs (1 to 14 atoms): 6 to 545 s each on 4 vCPUs (AMD EPYC).", "CCSD(T) in a quadruple-zeta basis, in PySCF, 12 runs (11 to 14 atoms): 52 to 634 s each on 8 vCPUs (AMD EPYC).", "ωB97X-D3(BJ) relaxations of a cation, with its vibrations, and its single points in four functionals and with spin–orbit coupling, in PySCF, 6 runs (1 to 14 atoms): 4 to 468 s each on 4 vCPUs (AMD EPYC, Intel Xeon).", "ωB97X-D3(BJ) relaxations of an anion, with its vibrations, and its single points in four functionals and with spin–orbit coupling, in PySCF, 6 runs (1 to 14 atoms): 4 to 631 s each on 4 vCPUs (AMD EPYC).", "CCSD(T) in a quadruple-zeta basis, in PySCF, 9 runs (1 to 9 atoms): 4 to 250 s each on 4 vCPUs (AMD EPYC, Intel Xeon).", "CCSD(T) in a quadruple-zeta basis, in PySCF, 5 runs (21 atoms): 424 to 5,965 s each on 16 vCPUs (AMD EPYC).", "ωB97X-D3(BJ) relaxations of an anion, with its vibrations, and its single points in four functionals and with spin–orbit coupling, in PySCF, 3 runs (21 to 22 atoms): 760 to 1,267 s each on 8 vCPUs (AMD EPYC)."]}